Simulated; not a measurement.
{"title": "The residual resistivity of amorphous Mo80P20", "composition, at.%": {"Mo": 80.0, "P": 20.0}, "series": ["The residual resistivity of amorphous Mo–P"], "method": "The Kubo–Greenwood formula, summed by our own script on the levels and velocities of plane-wave PAW DFT in VASP 6.6.1, in r²SCAN, PBEsol and LDA, all on structures that PBEsol relaxed at 400 eV on 2×2×2 k-points. Each method has one self-consistent run on each cell, on 8 other inequivalent k-points, at 400 eV, with a Gaussian smearing of 0.1 eV and the PBE PAW datasets P and Mo. The runs have no spin, and no moments were tried. A periodic cell conducts perfectly by itself, so each one's conductivity, as a mean over directions, was summed with an added scattering rate η of 0.1 to 0.5 eV (a Lorentzian's half width), and fitted to 1/(ρ + aη) + cη. The result is the cells' mean ρ, and the extrapolation is our own. The atoms are at rest, so it leaves out phonons, as well as grain boundaries, surfaces, spin–orbit coupling and localisation beyond the cell.", "structures found by": "Three glasses of 140 atoms in a cube were quenched on the learned potential PET-MAD-XS, which has no spin, with every mass set to 40 u. Each random packing was held at 4200 K for 4 ps, cooled to 1260 K at a fixed volume, in 20 ps, and then further at zero pressure. The learned potential PET-MAD relaxed its atoms, and PBEsol then relaxed those and its volume. That is a far faster quench than any real one, and a deposited film may be less dense, differently ordered, partly crystalline or of several phases.", "our tests": "We haven't tested the size of the glass's cell, or the speed of its quench.", "lab check": "This method missed its lab check on glasses. r²SCAN (or PBEsol, for one with moments) was off by a factor of 1.5 on average, where our limit for passing is 1.35, against the measured resistivities of 14 amorphous alloys of transition metals with Si, Al or N. It was too low for 12 of them, and sevenfold too low for the richest in Si. It also put two of Ti with Si in the wrong order, among three pairs that differ only in composition. All were of two elements, only one had N, and none had Cu, Ru, Rh, Ir, B, C, O or two transition metals.", "results": {"r²SCAN": {"the residual resistivity, in µΩ·cm": 131, "the same from each cell alone, µΩ·cm": [123, 128, 142], "the same from η of 0.2 to 0.6 eV, µΩ·cm": 130, "states at the Fermi level, per eV and atom": 0.69}, "PBEsol": {"the residual resistivity, in µΩ·cm": 126, "the same from each cell alone, µΩ·cm": [119, 124, 135], "the same from η of 0.2 to 0.6 eV, µΩ·cm": 125, "states at the Fermi level, per eV and atom": 0.75}, "LDA": {"the residual resistivity, in µΩ·cm": 124, "the same from each cell alone, µΩ·cm": [118, 122, 134], "the same from η of 0.2 to 0.6 eV, µΩ·cm": 124, "states at the Fermi level, per eV and atom": 0.75}}, "the methods' range, as % of their mean": 6, "each element's rough share of the states at the Fermi level within the atoms' spheres, in r²SCAN, %": {"Mo": 98, "P": 2}, "the relaxed cells, in PBEsol": {"density, g/cm³": 9.31, "shortest and typical distance from an atom of the first element to the nearest of the second, Å": {"P–P": [2.79, 3.46], "P–Mo": [2.29, 2.39], "Mo–Mo": [2.36, 2.58]}}, "the first cell": {"vectors, Å": [[12.745, 0.0, 0.0], [0.0, 12.745, 0.0], [0.0, 0.0, 12.745]], "atoms, Å": [["P", 8.65, 8.89, 4.07], ["P", 8.56, 9.03, 8.59], ["P", 12.39, 12.05, 6.75], ["P", 12.5, 4.45, 11.78], ["P", 9.8, 10.52, 0.38], ["P", 11.51, 12.15, 3.04], ["P", 12.01, 4.01, 6.57], ["P", 5.27, 10.7, 3.78], ["P", 1.37, 0.85, 3.16], ["P", 5.45, 5.34, 9.31], ["P", 2.05, 10.55, 6.42], ["P", 1.67, 7.47, 0.19], ["P", 5.13, 4.82, 2.14], ["P", 10.74, 1.5, 8.82], ["P", 5.57, 11.49, 8.52], ["P", 1.98, 1.92, 9.41], ["P", 8.65, 4.13, 12.74], ["P", 0.37, 7.21, 8.56], ["P", 11.98, 0.86, 12.25], ["P", 5.18, 3.47, 6.69], ["P", 8.35, 5.44, 6.65], ["P", 7.26, 2.24, 3.7], ["P", 12.36, 9.58, 10.3], ["P", 2.19, 6.95, 4.82], ["P", 11.41, 8.46, 6.58], ["P", 2.82, 11.74, 12.66], ["P", 4.54, 8.04, 6.25], ["P", 4.28, 8.88, 10.57], ["Mo", 0.9, 2.54, 0.21], ["Mo", 1.65, 12.39, 8.24], ["Mo", 4.77, 11.19, 11.17], ["Mo", 5.38, 0.73, 12.32], ["Mo", 3.34, 9.49, 4.67], ["Mo", 3.18, 9.32, 12.7], ["Mo", 0.55, 8.8, 5.05], ["Mo", 5.8, 1.22, 7.84], ["Mo", 9.73, 8.59, 1.98], ["Mo", 1.32, 3.84, 8.08], ["Mo", 8.15, 1.74, 11.97], ["Mo", 3.2, 2.49, 3.96], ["Mo", 10.14, 0.29, 6.8], ["Mo", 3.56, 2.26, 11.55], ["Mo", 0.47, 12.28, 1.26], ["Mo", 6.09, 11.58, 5.99], ["Mo", 9.99, 5.64, 3.05], ["Mo", 4.63, 6.86, 3.99], ["Mo", 4.74, 4.65, 11.56], ["Mo", 10.34, 10.52, 7.77], ["Mo", 4.54, 8.94, 2.33], ["Mo", 12.04, 7.24, 1.27], ["Mo", 1.36, 5.3, 0.88], ["Mo", 4.52, 7.51, 8.59], ["Mo", 5.62, 4.16, 4.38], ["Mo", 5.98, 6.1, 6.31], ["Mo", 3.86, 12.2, 6.74], ["Mo", 7.79, 6.38, 4.48], ["Mo", 9.0, 8.22, 6.36], ["Mo", 8.52, 11.08, 5.45], ["Mo", 0.58, 6.04, 6.45], ["Mo", 1.95, 8.46, 10.01], ["Mo", 1.89, 7.93, 2.57], ["Mo", 7.53, 0.71, 1.53], ["Mo", 11.6, 4.52, 1.49], ["Mo", 7.13, 10.13, 2.3], ["Mo", 6.34, 8.81, 4.84], ["Mo", 9.53, 5.68, 8.72], ["Mo", 8.64, 7.51, 10.6], ["Mo", 4.01, 0.43, 9.59], ["Mo", 7.54, 11.49, 12.55], ["Mo", 4.1, 6.7, 1.06], ["Mo", 0.96, 3.31, 2.79], ["Mo", 3.54, 10.2, 8.58], ["Mo", 10.02, 0.17, 0.87], ["Mo", 12.04, 1.03, 4.82], ["Mo", 3.31, 5.02, 6.18], ["Mo", 8.71, 3.75, 4.88], ["Mo", 2.4, 10.68, 2.14], ["Mo", 3.2, 6.58, 11.27], ["Mo", 9.26, 6.44, 0.7], ["Mo", 4.1, 3.46, 8.97], ["Mo", 1.81, 10.93, 10.52], ["Mo", 9.37, 10.46, 10.44], ["Mo", 0.3, 9.8, 7.95], ["Mo", 2.31, 8.08, 7.14], ["Mo", 6.91, 7.52, 2.33], ["Mo", 10.89, 7.98, 9.12], ["Mo", 6.42, 9.24, 7.38], ["Mo", 9.85, 3.18, 7.08], ["Mo", 5.7, 9.07, 0.02], ["Mo", 6.79, 12.55, 3.7], ["Mo", 7.11, 3.87, 8.11], ["Mo", 0.94, 11.26, 4.09], ["Mo", 9.29, 2.83, 2.07], ["Mo", 9.5, 3.36, 10.03], ["Mo", 6.68, 9.62, 10.07], ["Mo", 9.35, 11.16, 2.85], ["Mo", 12.16, 9.81, 2.51], ["Mo", 4.98, 11.58, 1.32], ["Mo", 1.43, 0.51, 11.31], ["Mo", 11.76, 1.75, 2.1], ["Mo", 1.22, 3.5, 5.35], ["Mo", 11.21, 3.51, 4.19], ["Mo", 9.57, 0.92, 3.93], ["Mo", 7.55, 4.63, 2.44], ["Mo", 2.42, 5.88, 8.85], ["Mo", 10.71, 2.82, 12.41], ["Mo", 0.18, 6.78, 11.08], ["Mo", 5.91, 7.11, 11.04], ["Mo", 1.75, 0.52, 5.61], ["Mo", 12.72, 1.74, 7.44], ["Mo", 3.35, 3.63, 1.03], ["Mo", 2.89, 0.94, 1.31], ["Mo", 1.96, 4.15, 10.9], ["Mo", 3.06, 2.04, 7.05], ["Mo", 10.45, 5.62, 11.35], ["Mo", 7.86, 1.19, 6.01], ["Mo", 7.0, 12.56, 10.28], ["Mo", 10.63, 5.87, 5.88], ["Mo", 6.24, 3.15, 0.27], ["Mo", 6.18, 2.5, 10.3], ["Mo", 12.4, 2.47, 10.26], ["Mo", 5.17, 1.77, 2.38], ["Mo", 3.73, 12.48, 3.8], ["Mo", 8.07, 8.79, 12.63], ["Mo", 9.81, 0.3, 10.75], ["Mo", 7.55, 4.87, 10.71], ["Mo", 6.71, 5.95, 0.38], ["Mo", 11.12, 10.69, 5.18], ["Mo", 7.21, 6.85, 8.53], ["Mo", 8.32, 1.48, 8.68], ["Mo", 2.83, 5.1, 3.27], ["Mo", 11.94, 12.06, 9.32], ["Mo", 7.98, 11.59, 8.04], ["Mo", 0.11, 5.98, 3.68], ["Mo", 10.83, 8.49, 11.95], ["Mo", 11.92, 5.06, 8.93], ["Mo", 5.22, 1.51, 5.18], ["Mo", 11.7, 11.29, 11.85], ["Mo", 0.56, 9.55, 0.13], ["Mo", 11.05, 7.86, 4.17]]}, "run_times": ["melting and quenching, on the learned potential PET-MAD-XS, 3 runs (140 atoms): 782 to 837 s each on 4 vCPUs (Intel Xeon).", "relaxations with the learned potential PET-MAD, and not DFT, 3 runs (140 atoms): 21 to 34 s each on 4 vCPUs (AMD EPYC, Intel Xeon).", "PBEsol relaxation, in VASP, 6 runs (140 atoms): 239 to 2,717 s each on 32 vCPUs (AMD EPYC).", "r²SCAN single point with optical matrix elements, in VASP, 3 runs (140 atoms): 1,246 to 1,910 s each on 32 vCPUs (AMD EPYC).", "PBEsol single point with optical matrix elements, in VASP, 3 runs (140 atoms): 944 to 1,127 s each on 32 vCPUs (AMD EPYC).", "LDA single point with optical matrix elements, in VASP, 3 runs (140 atoms): 633 to 1,297 s each on 32 vCPUs (AMD EPYC)."]}